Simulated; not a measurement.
{"formula": "Ba3SrS4", "space_group": "P4/mmm", "property": "band gap", "method": {"name": "HSE06, without phonons or spin–orbit coupling, but for the values that name the coupling", "program": "dft", "known_error": "In our tests on 150 semiconductors to which it gave 1 to 4 eV, HSE06 missed the measured gap by 0.3 eV on average, and was up to about 1 eV too narrow in ionic ones."}, "notes": ["In our tests on 16 gaps under 4 eV, HSE06 with the coupling was 0.2 eV narrower than measured on average, and it can be 1 eV narrower in an ionic crystal."], "structure": {"cell": {"a": 4.464, "c": 12.599}, "sites": [["Ba", "1a", 0, 0, 0], ["Ba", "2h", 0.5, 0.5, 0.254], ["Sr", "1b", 0, 0, 0.5], ["S", "1c", 0.5, 0.5, 0], ["S", "1d", 0.5, 0.5, 0.5], ["S", "2g", 0, 0, 0.2575]], "relaxed_in": "r²SCAN+rVV10", "starting_structure": "a calculated one from the Open Quantum Materials Database"}, "values": {"band_gap_eV": 3.12, "gap_type": "direct", "valence_top_at": "Γ", "conduction_bottom_at": "Γ", "least_direct_gap_eV": 3.12, "band_gap_with_spin_orbit_eV": 3.07}, "ground_state": {"method": "r²SCAN+rVV10", "program": "dft", "energy_above_hull_meV_per_atom": 20, "band_gap_eV": 2.51, "magnetic_order": "none"}, "notes_on_the_results": {"notes": ["The gap with spin–orbit coupling is HSE06's, less the 0.05 eV that the coupling takes from the gap in r²SCAN on this structure."]}, "run_times": {"this_property": ["HSE06 single point with band energies (8 atoms, 36 k-points, bands at 4 k-points): 16 s on 16 vCPUs (AMD EPYC).", "r²SCAN single point, 2 runs (8 atoms): 6 s (36 k-points) and 11 s (144 k-points) on 4 vCPUs (AMD EPYC).", "r²SCAN single point with band energies, 3 runs (8 atoms, 36 k-points): from 10 s (bands at 21 k-points) to 12 s (bands at 42 k-points) on 4 vCPUs (AMD EPYC), summing to 32 s.", "r²SCAN+SOC single point with band energies (8 atoms, 36 k-points, with a search for the band edges over many further k-points): 9 s on 16 vCPUs (AMD EPYC).", "Together these used 9.9 vCPU-minutes.", "Of these, the runs added for a study of the band edges with spin–orbit coupling (methods run: r²SCAN, r²SCAN+SOC) used 5.7 vCPU-minutes.", "A calculation may also rest on runs that weren't added for it."]}}